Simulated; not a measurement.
{"formula": "TaNb2Ir", "space_group": "P4_2/mmc", "property": "surface energy and work function", "of": {"face": "(1 0 1)", "terminations": ["2 Nb, with TaNb at 0.91 Å beneath it as cut", "TaNb, with 2 Ir at 0.91 Å beneath it as cut"]}, "method": {"name": "r²SCAN on a slab", "program": "dft", "known_error": "In our r²SCAN tests, work functions were 0.2 eV too low on average and up to 0.7 (37 faces of 16 crystals), and five elements' mean surface energies within 21% of measurement; compounds' are untested."}, "notes": ["The surface stress is rough: in our test on one face of a metal, it went from 0.8 to 1.9 N/m with the mesh and the thickness.", "The cut breaks 21.4 Ta–Nb (3.14 Å), 16.0 Nb–Ir (2.87 to 2.89 Å), 13.4 Nb–Nb (2.56 to 3.17 Å), 5.3 Ta–Ir (2.87 Å) and 2.7 Ta–Ta (2.59 Å) bonds per nm², for the two new faces together.", "The slab's two sides differ, so its energy and stress are their means, and any pair of numbers is in the order of the terminations.", "The slab is bare and stoichiometric. A learned potential (PET-OMat) chose its cut and starting positions, from which r²SCAN relaxed it, with its middle held. A reconstruction may have been missed, and no other thickness was tried.", "The values leave out spin–orbit coupling."], "values": {"mean_surface_energy_J_per_m2": 3.09, "work_function_eV": [4.02, 3.78], "mean_tensile_surface_stress_averaged_over_directions_N_per_m": 2.5, "outer_atoms_move_out_from_slab_middle_A": [{"Nb": -0.25}, {"Ta": -0.15, "Nb": -0.14}]}, "structure": {"cell": {"a": 5.13, "c": 5.181}, "sites": [["Ta", "2e", 0, 0, 0.25], ["Nb", "4k", 0.2492, 0.5, 0.5], ["Ir", "2c", 0, 0.5, 0]], "relaxed_in": "r²SCAN", "starting_structure": "a calculated one from the Open Quantum Materials Database", "slab": {"atoms": 24, "thickness_A": 10.9, "surface_cell": {"a": 5.13, "b": 7.29, "gamma": 90.0}}}, "ground_state": {"method": "r²SCAN", "program": "dft", "energy_above_hull_meV_per_atom": 0, "magnetic_order": "none"}, "notes_on_the_results": {"notes": ["Another cut of this face gives 3.07 J/m²."]}, "run_times": {"this_property": ["The learned potential PET-OMat, first guess at the structure, which DFT may not use (8 atoms): 10 s on 4 vCPUs (AMD EPYC).", "The learned potential PET-OMat, screening and relaxations of candidate slabs, 3 runs (at most 112 atoms): from 36 s (1 face) to 4.0 min (12 faces) on 16 vCPUs, summing to 5.2 min.", "r²SCAN relaxation in a fixed cell, 7 runs (cell with vacuum): from 64 s (24 atoms, 56 k-points, 6 steps) to 3.2 min (48 atoms, 24 k-points, 8 steps) on 16 vCPUs (Intel Xeon), summing to 12 min.", "r²SCAN single point, 11 runs: from 19 s (16 atoms, 832 k-points) to 4.2 min (48 atoms, 66 k-points, cell with vacuum) on 16 vCPUs, summing to 13 min.", "r²SCAN single point, 3 runs (8 atoms): from 51 s (1,573 k-points) to 2.2 min (1,584 k-points) on 4 vCPUs (Intel Xeon), summing to 4.5 min.", "Together these used 8.4 vCPU-hours.", "These runs were for 7 cuts of its faces together."]}}